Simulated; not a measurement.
{"formula": "SrYb(OH)2Br2", "space_group": "P3m1", "property": "band gap", "method": {"name": "HSE06, without phonons or spin–orbit coupling, but for the values that name the coupling", "program": "dft", "known_error": "In our tests on two compounds of divalent ytterbium, HSE06's gap without spin–orbit coupling was 0.3 and 0.85 eV narrower than the measured one."}, "notes": ["The change that spin–orbit coupling makes to the gap is from HSE06 made self-consistent with it.", "HSE06 puts ytterbium's filled 4f levels too high, so a gap that starts from them is too narrow, and far too narrow with the coupling.", "The remaining notes are on the crystal's structure and ground state.", "r²SCAN binds trivalent Yb too weakly, by about 0.6 eV for each Yb atom beyond its usual error, and divalent YbCl₂ by 0.4, in our tests against measurement.", "r²SCAN puts ytterbium's filled 4f states too high, so the real gap may be much wider than r²SCAN's."], "values": {"band_gap_eV": 2.24, "gap_type": "indirect", "valence_top_at": "H", "conduction_bottom_at": "Γ", "least_direct_gap_eV": 2.3, "least_direct_gap_at": "Γ", "band_gap_with_spin_orbit_eV": 1.61, "least_direct_gap_with_spin_orbit_eV": 1.69}, "structure": {"cell": {"a": 4.064, "c": 10.445}, "sites": [["Sr", "1a", 0, 0, 0], ["Yb", "1b", "1/3", "2/3", 0.4989], ["O", "1c", "2/3", "1/3", 0.4445], ["O", "1c", "2/3", "1/3", 0.9341], ["H", "1c", "2/3", "1/3", 0.3519], ["H", "1c", "2/3", "1/3", 0.8415], ["Br", "1a", 0, 0, 0.6848], ["Br", "1b", "1/3", "2/3", 0.2018]], "relaxed_in": "r²SCAN", "starting_structure": "a calculated one from the Open Quantum Materials Database"}, "ground_state": {"method": "r²SCAN", "program": "dft", "energy_above_hull_meV_per_atom": 69, "band_gap_eV": 0.31, "band_gap_with_spin_orbit_eV": 0.0, "magnetic_order": "none"}, "notes_on_the_results": {"notes": ["The remaining notes are on the crystal's structure and ground state.", "Spin–orbit coupling takes the ground state's density of states at the Fermi level from 0.00 to 0.91 per eV per atom."]}, "run_times": {"this_property": ["HSE06 single point with band energies (8 atoms, 144 k-points, bands at 3 k-points): 98 s on 16 vCPUs (Intel Xeon).", "HSE06+SOC single point with band energies (8 atoms, 144 k-points, bands at 1 k-point): 4.0 min on 16 vCPUs (Intel Xeon).", "Together these used 91 vCPU-minutes."]}}